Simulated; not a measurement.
{"formula": "MgCoSb", "space_group": "R-3m", "property": "electric field gradients and quadrupole couplings", "method": {"name": "r²SCAN", "program": "dft", "known_error": "In our tests on 74 crystals, none a known magnet or with a U, 83 quadrupole couplings lay typically 10% from the measured ones, but small ones can be far off, and in four salts with nearly degenerate d orbitals Fe's Mössbauer splittings were mostly 1.6 to 3 times too large."}, "notes": ["The gradients are for atoms at rest. Vzz is the tensor's principal value of largest size. A coupling is the size of eQVzz/h, for the isotope's tabulated quadrupole moment Q (Stone, IAEA, INDC(NDS)-0833, 2021). A site's number counts its element's sites in the structure's order.", "Spin–orbit coupling is left out, which can move the gradients at and beside Sb. In our tests it moved some heavy elements' by next to nothing, and Bi's in Bi₂Se₃ by over half.", "The gradients are those of the magnetic state, whose order, uneven filling of the orbitals or slight distortion can give a site a gradient or an asymmetry that the structure's symmetry forbids. Where it makes a site's atoms differ, the largest is given. An NQR line leaves out the hyperfine field of that order, which would split it.", "The remaining notes are on the crystal's structure and ground state.", "r²SCAN puts the magnetic metals Cr, Fe and Co too low in energy beside many of their compounds, so one that has been made can seem unstable, most of all where that element is among its competing phases.", "r²SCAN can give a metal moments that are too large, or that the real one lacks, and can choose the wrong order."], "caution": "Some of these results are doubtful; see the notes after them.", "values": {"sites": {"Mg": {"Vzz_1e21_V_per_m2": -0.18, "asymmetry": 0.16, "isotope": "25Mg", "quadrupole_coupling_size_MHz": 0.863, "highest_NQR_line_MHz": 0.257}, "Co": {"Vzz_1e21_V_per_m2": 0.59, "asymmetry": 0.29, "isotope": "59Co", "quadrupole_coupling_size_MHz": 5.98, "highest_NQR_line_MHz": 1.27}, "Sb1": {"Vzz_1e21_V_per_m2": 9.25, "asymmetry": 0.23, "Vzz_axis": "at 78° to its shortest bond (to Co)", "isotope": "121Sb", "quadrupole_coupling_size_MHz": 121, "highest_NQR_line_MHz": 36.1}, "Sb2": {"Vzz_1e21_V_per_m2": -5.18, "asymmetry": 0.83, "Vzz_axis": "at right angles to c", "isotope": "121Sb", "quadrupole_coupling_size_MHz": 68.0, "highest_NQR_line_MHz": 18.5}}}, "structure": {"cell": {"a": 4.318, "c": 20.074}, "sites": [["Mg", "6c", 0, 0, 0.2382], ["Co", "6c", 0, 0, 0.3699], ["Sb", "3a", 0, 0, 0], ["Sb", "3b", 0, 0, 0.5]], "relaxed_in": "r²SCAN", "starting_structure": "a calculated one from the Alexandria database"}, "ground_state": {"method": "r²SCAN", "program": "dft", "energy_above_hull_meV_per_atom": 165, "magnetic_order": "antiferromagnetic"}, "notes_on_the_results": {"notes": ["By Löwdin's projections, Sb1's p orbital along the axis of Vzz holds 1.32 electrons, and the two across it 1.36 each on average; Sb2's p orbital along the axis of Vzz holds 1.60 electrons, and the two across it 1.50 each on average. These counts move charge from anions to cations, so they compare only between sites with like neighbours, and to about 0.03 electron. In our tests an imbalance of under 0.2 electron followed the gradient poorly.", "At Mg and Co, a coarser mesh of k-points may change the gradient by up to a quarter, or by 0.04 × 10²¹ V/m² where it is small.", "Where the asymmetry is near 1, Vzz's sign and axis say little.", "The remaining notes are on the crystal's structure and ground state.", "Another structure of this formula, one from Alexandria in space group P4/nmm, lies 68 meV per atom below the crystal.", "In its magnetic order, a distortion strains the crystal by up to 0.3% and shifts atoms by up to 0.02 Å, which is averaged out in the structure that is given."]}, "run_times": {"this_property": ["r²SCAN single point with electric field gradients, 2 runs (12 atoms, spin-polarised): 25 s (432 k-points) and 2.0 min (972 k-points) on 16 vCPUs.", "r²SCAN single point (12 atoms, 432 k-points, spin-polarised): 55 s on 16 vCPUs (Intel Xeon).", "Together these used 54 vCPU-minutes."]}}